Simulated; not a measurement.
{"formula": "VO3", "space_group": "C2/m", "property": "surface energy and band edges", "of": {"face": "(2 0 -1)", "termination": "O, with half a plane of V at 0.80 Å, O at 1.35 Å and O at 2.04 Å beneath it as cut"}, "method": {"name": "r²SCAN+rVV10 on a slab", "program": "dft"}, "notes": ["The cut isn't flat, but goes round some atoms.", "The cut breaks 4.8 V–O (1.80 Å) bonds per nm², for the two new faces together.", "The slab is bare and stoichiometric. A learned potential (PET-OMat) chose its cut and starting positions, from which r²SCAN+rVV10 relaxed it.", "The remaining notes are on the crystal's structure and ground state.", "Where the moments lie on non-metals, the gap in r²SCAN+rVV10 can be far narrower than a hybrid functional's.", "r²SCAN+rVV10 can choose the wrong magnetic order, or give one to a crystal that really has none."], "caution": "Some of these results are doubtful; see the notes after them.", "structure": {"cell": {"a": 11.617, "b": 3.59, "c": 10.472, "beta": 94.16}, "sites": [["V", "4i", 0.0751, 0, 0.1486], ["V", "4i", 0.2161, 0, 0.8491], ["O", "4i", 0.0728, 0, 0.2972], ["O", "4i", 0.0744, 0, 0.9096], ["O", "4i", 0.1948, 0, 0.7008], ["O", "4i", 0.2468, 0, 0.1103], ["O", "4i", 0.3879, 0, 0.8819], ["O", "4i", 0.4518, 0, 0.4746]], "relaxed_in": "r²SCAN+rVV10", "starting_structure": "a calculated one from the Alexandria database", "slab": {"atoms": 96, "thickness_A": 15.7, "surface_cell": {"a": 7.18, "b": 11.74, "gamma": 98.8}}}, "values": {"surface_energy_J_per_m2": null, "ionisation_energy_eV": null, "electron_affinity_eV": null}, "ground_state": {"method": "r²SCAN+rVV10", "program": "dft", "energy_above_hull_meV_per_atom": 48, "magnetic_order": "antiferromagnetic"}, "notes_on_the_results": {"notes": ["More than 3.5 Å below the face, neighbouring atoms move 1.2 Å against each other as the slab relaxes, so it may no longer be a piece of this crystal. So its figures are unreliable, and none is given as a value.", "The remaining notes are on the crystal's structure and ground state.", "Learned potentials relaxed some other structures of this formula and put them higher, and DFT didn't calculate them, so one may still be lower."], "on_the_method": {"known_error": "None applies, since it gives no value."}}, "run_times": {"this_property": ["The learned potential PET-OMat, first guess at the structure, which DFT may not use (32 atoms): 12 s on 4 vCPUs (AMD EPYC).", "The learned potential PET-OMat, screening and relaxations of candidate slabs, 4 runs: from 3.5 min (at most 96 atoms, 1 face) to 18 min (at most 200 atoms, 6 faces) on 16 vCPUs, summing to 39 min.", "r²SCAN+rVV10 single point, 17 runs (spin-polarised): from 24 s (32 atoms, 9 k-points, cell with vacuum) to 15 min (96 atoms, 40 k-points, cell with vacuum) on 16 vCPUs (AMD EPYC), summing to 39 min.", "r²SCAN+rVV10 relaxation in a fixed cell, 7 runs (spin-polarised, cell with vacuum): from 53 s (32 atoms, 16 k-points, 6 steps) to 6.3 min (96 atoms, 8 k-points, 13 steps) on 16 vCPUs (AMD EPYC), summing to 19 min.", "r²SCAN+rVV10 single point with band energies, 5 runs (spin-polarised): from 14 s (32 atoms, 18 k-points, bands at 1 k-point) to 3.7 min (96 atoms, 12 k-points, bands at 17 k-points, cell with vacuum) on 16 vCPUs (AMD EPYC), summing to 10 min.", "HSE06 single point with band energies (32 atoms, 18 k-points, bands at 3 k-points, spin-polarised): 85 s on 16 vCPUs (AMD EPYC).", "HSE06 single point, 3 runs (spin-polarised, cell with vacuum): from 81 s (32 atoms, 9 k-points) to 6.0 min (64 atoms, 6 k-points) on 16 vCPUs (AMD EPYC), summing to 8.8 min.", "Together these used 31 vCPU-hours.", "These runs were for 4 cuts of its faces together."]}}